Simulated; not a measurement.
{"formula": "BeInVF6", "space_group": "P1", "property": "refractive index and optical absorption", "method": {"name": "r²SCAN+U+rVV10 by independent particles, moved to HSE06's gap, without excitons, local fields, phonons or spin–orbit coupling", "program": "dft", "known_error": "We have no test on magnets, and in our tests on 54 other crystals with direct gaps over 1.2 eV, it missed the refractive index measured below the gap by 3% on average."}, "notes": ["In a magnet one shift for all transitions is crude, and those within an ion's own shell, which colour many such crystals, are missing. Local fields would lower the index and the absorption most for light polarised perpendicular to its layers. In our tests on four layered semiconductors, that index less the one within the layers was 0.2 to 0.6 too high, so a large birefringence may be half the real one, and a small one many times too small or of the wrong sign.", "Spin–orbit coupling, which is left out, may change the gap and this spectrum.", "The onsets share the error of HSE06's gap. In our tests on 44 magnetic insulators of 3d metals, HSE06 missed the measured gap, mostly an edge of absorption, by 0.7 eV on average, and was usually too wide.", "Coordinates of k are in the reciprocal axes of the conventional cell.", "The remaining notes are on the crystal's structure and ground state.", "In our tests on five chlorides and bromides, the gap in r²SCAN with a U was up to 1.5 eV too narrow. We have tested no fluoride, whose gap may be several eV too narrow.", "r²SCAN+U+rVV10 can choose the wrong magnetic order, or give one to a crystal that really has none."], "caution": "Some of these results are doubtful; see the notes after them.", "values": {"refractive_index_at_long_wavelengths": 1.64, "electronic_permittivity": 2.69, "refractive_index_at_589_nm": 1.68, "refractive_index_at_589_nm_by_polarisation": {"at 48° from b": 1.62, "at 36° from a": 1.68, "at 42° from b": 1.74}, "birefringence_at_long_wavelengths": 0.083, "birefringence_at_589_nm": 0.117, "abbe_number": 17, "onset_of_direct_absorption_at_1_per_μm_eV": 2.99, "onset_above_band_gap_eV": 0.0, "onset_of_direct_absorption_at_10_per_μm_eV": 5.39, "direct_absorption_at_589_nm_per_μm": 0, "efficiency_of_an_ideal_solar_cell_0.5_μm_thick_by_direct_absorption_percent": 3.9}, "structure": {"cell": {"a": 4.803, "b": 5.261, "c": 5.683, "alpha": 87.22, "beta": 86.54, "gamma": 65.73}, "sites": [["Be", "1a", 0, 0, 0], ["In", "1a", 0.3013, 0.2914, 0.4522], ["V", "1a", 0.5667, 0.6365, 0.8956], ["F", "1a", 0.1968, 0.9589, 0.76], ["F", "1a", 0.2639, 0.8058, 0.1641], ["F", "1a", 0.3624, 0.4164, 0.84], ["F", "1a", 0.7597, 0.8789, -0.0096], ["F", "1a", 0.7945, 0.5542, 0.6114], ["F", "1a", 0.8666, 0.3056, 0.0718]], "relaxed_in": "r²SCAN+U+rVV10 (U = 1 eV on V)", "starting_structure": "a calculated one from the Alexandria database"}, "ground_state": {"method": "r²SCAN+U+rVV10", "program": "dft", "energy_above_hull_meV_per_atom": 71, "magnetic_order": "ferromagnetic", "kind_of_order_is_decided_in_this_method": false}, "notes_on_the_results": {"notes": ["Every transition is moved up by 1.22 eV, which makes the least direct gap 2.99 eV, as in HSE06. That is also its band gap.", "The transition across r²SCAN+U+rVV10's least direct gap, at a point near k = (−0.39, 0.21, 0.25), is weak: its Kane energy 2|p|²/m is 0.07 eV, as a mean over polarisations. The first transition at that point whose mean Kane energy is 1 eV or more lies 2.66 eV higher.", "Some polarisation reaches 1 per μm at 2.99 eV, but from 4.04 to 4.50 eV none does, and only at 4.77 eV do they all. The first polarisation lies at 45° from b and the last at 38° from b, 82° apart. In between, the strongest absorption falls back to 0.00 per μm, at 4.30 eV.", "Up to 10 eV, the mean ε₂, smoothed by 0.1 eV, has 5 peaks, of which the lowest in energy and the most prominent are 0.44 at 3.1 eV, 0.60 at 3.6 eV, 0.67 at 4.8 eV and 2.9 at 6.7 eV.", "The mean indices, the absorption, its onsets and the efficiency are from n and k averaged over the three principal polarisations, whose permittivities are the eigenvalues of the complex tensor. The electronic permittivity is the mean of those eigenvalues in the static limit, and so needn't be the mean index squared.", "Sunlight (AM1.5G) offers 1.9 mA/cm² above the band gap of 2.99 eV, of which a film 500 nm thick on a mirror, with no reflection at its front, absorbs 1.6. With only the radiative loss of a perfect absorber with that gap, a film's efficiency would be 3.9%.", "A weaker band lies below the main absorption, and the onset at 1 per μm may be either's.", "The remaining notes are on the crystal's structure and ground state.", "The magnetic order is undecided, since the lowest states are too close to rank with confidence.", "The gap depends on the order: in r²SCAN+U+rVV10 and on the same k-points, another state, with opposed spins and no net moment, has a gap that is 0.11 eV wider."]}, "run_times": {"this_property": ["HSE06 single point with band energies (9 atoms, 60 k-points, bands at 9 k-points, spin-polarised): 85 s on 16 vCPUs (Intel Xeon).", "r²SCAN+U+rVV10 single point with independent-particle optics (9 atoms, 336 k-points, 70 bands, k·p interpolation between the k-points, spin-polarised): 69 s on 16 vCPUs (Intel Xeon).", "r²SCAN+U+rVV10 single point with independent-particle optics (9 atoms, 336 k-points, 1 k-point for the optics, 19 empty bands, spin-polarised): 2.1 min on 16 vCPUs (Intel Xeon).", "Together these used 75 vCPU-minutes."]}}